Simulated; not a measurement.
{"formula": "C10H14N8O2", "space_group": "P-1", "property": "relaxed structure and formation energy", "method": {"name": "r²SCAN+rVV10", "program": "dft", "known_error": "On molecular and organic crystals with hydrogen in our tests, none with a Hubbard U, it put 14 formation energies 0.1 eV per atom below their measured enthalpies, and made volumes 5% too small, on average. Its competing phases and elements may have used any of our builds. Put on one zero, their energies agreed within 0.13 meV per atom in nine of ten, but about one magnetic run in fifty ended in another state."}, "notes": ["The hull is built from a list of measured and predicted phases of these elements, in the same method. Most of those were relaxed by a learned potential and then loosely by DFT, which in a few left the potential's cell as it was.", "The formation energy leaves out zero-point energy, which matters with so much hydrogen, and in our tests those of compounds rich in N–H bonds lay 0.06 to 0.19 eV per atom below their measured enthalpies.", "The cohesive energy is relative to free atoms, and not to free molecules.", "An organic compound can lie far above the hull and still keep, since its bonds change only over high barriers.", "The groups are judged by their atoms' distances, and leave out bonds to metals.", "A label such as C1 counts that element's sites, in the structure's order.", "The formation energy is relative to graphite, H₂ molecules, O₂ molecules and N₂ molecules.", "Our list of phases has no other structure of this formula, so none was compared."], "caution": "Some of these results are doubtful; see the notes after them.", "values": {"formation_energy_eV_per_atom": -0.176, "energy_above_hull_meV_per_atom": 188, "cohesive_energy_eV_per_atom": 4.7, "band_gap_eV": 1.53, "gap_is_direct": false, "least_direct_gap_eV": 1.91, "density_g_per_cm3": 1.62, "volume_Å3_per_atom": 8.38, "magnetic_order": "none", "covalent_groups_of_non_metals_per_formula_unit": {"C10H10N8": 1, "H2O": 2}, "dimensions_of_bonding": 0, "is_polar": false, "nearest_neighbours_Å": {"H–O": 0.98, "H–N": 1.01, "C–H": 1.08, "C–N": 1.31}, "neighbours": {"C1": "1 H at 1.08 Å and 2 C at 1.38 and 1.39 Å (C–C–C 117°)", "C2 and C3": "2 N at 1.31 to 1.34 Å (126° apart) and 1 C at 1.48 Å", "C4 and C5": "1 H at 1.09 Å, 1 N at 1.33 to 1.34 Å and 1 C at 1.38 to 1.39 Å (N–C–C 122°)", "H1, H2 and H3": "1 C at 1.08 to 1.09 Å", "H4 and H7": "1 O at 0.98 Å, facing 1 N at 1.94 Å (O–H···N 167 to 170°)", "H5": "1 N at 1.02 Å, facing 1 O at 1.93 Å (N–H···O 170°)", "H6": "1 N at 1.01 Å, facing 1 N at 2.30 Å (N–H···N 141°)", "O": "2 H at 0.98 Å (105° apart)", "N1": "1 C at 1.31 Å and 1 N at 1.37 Å (C–N–N 112°)", "N2 and N3": "2 C at 1.33 to 1.34 Å (116 to 117° apart)", "N4": "2 H at 1.01 and 1.02 Å (120° apart) and 1 C at 1.34 Å"}, "lowest_mixture_of_other_formulas": [{"formula": "C3H6N6", "space_group": "P2_1/c", "share_of_atoms": 0.368, "formation_energy_eV_per_atom": -0.23}, {"formula": "NH4CH2O2N", "space_group": "Ibam", "share_of_atoms": 0.324, "formation_energy_eV_per_atom": -0.731, "structure_is_from": "the Materials Project"}, {"formula": "C", "share_of_atoms": 0.191}, {"formula": "NH3", "space_group": "P2_13", "share_of_atoms": 0.118, "formation_energy_eV_per_atom": -0.365, "structure_is_from": "the Materials Project"}], "energy_above_that_mixture_meV_per_atom": 188}, "measured": ["Measured at an unlisted temperature: a = 6.109 Å, b = 7.502 Å, c = 7.588 Å, α = 105.11°, β = 106.97° and γ = 99.19° (Acta Crystallographica E, 2008; COD 2217225). The relaxed volume is 8.2% smaller. In the measured cell, the relaxed fractional coordinates put every atom but H within 0.10 Å of its measured place, and every H within 0.28 Å. A measured place of H is often rough, above all where it was found with X-rays, which hardly see H and put it too near the atom that it is bonded to.", "Measured: volume 9.13 Å³/atom (293 K, diffraction)."], "structure": {"cell": {"a": 5.927, "b": 7.199, "c": 7.406, "alpha": 103.78, "beta": 107.81, "gamma": 97.53}, "sites": [["C", "2i", 0.0346, 0.1679, 0.257], ["C", "2i", 0.0564, 0.7375, 0.4052], ["C", "2i", 0.1152, 0.6767, 0.2223], ["C", "2i", 0.1824, 0.9148, 0.7306], ["C", "2i", 0.2045, 0.2976, 0.4298], ["H", "2i", 0.074, 0.1351, 0.1213], ["H", "2i", 0.3228, 0.0204, 0.8588], ["H", "2i", 0.3815, 0.3616, 0.431], ["H", "2i", 0.3398, 0.3901, 0.0325], ["H", "2i", 0.3755, 0.7282, 0.0998], ["H", "2i", 0.4338, 0.8819, 0.3398], ["H", "2i", 0.3984, 0.5621, 0.813], ["O", "2i", 0.4678, 0.3286, 0.0947], ["N", "2i", 0.0403, 0.4712, 0.9222], ["N", "2i", 0.1598, 0.3488, 0.5981], ["N", "2i", 0.228, 0.8708, 0.5611], ["N", "2i", 0.3239, 0.7708, 0.2201]], "relaxed_in": "r²SCAN+rVV10", "before_relaxation": {"source": "a measured one from the Crystallography Open Database", "space_group": "P-1", "cell": {"a": 6.109, "b": 7.502, "c": 7.588, "alpha": 105.11, "beta": 106.97, "gamma": 99.19}, "sites": [["C", "2i", 0.0326, 0.1669, 0.2688], ["C", "2i", 0.0561, 0.732, 0.4025], ["C", "2i", 0.111, 0.6704, 0.221], ["C", "2i", 0.1787, 0.9111, 0.7198], ["C", "2i", 0.1959, 0.2972, 0.4351], ["H", "2i", 0.0633, 0.1327, 0.1532], ["H", "2i", 0.2942, 0.0004, 0.831], ["H", "2i", 0.3425, 0.3502, 0.4319], ["H", "2i", 0.347, 0.376, 0.038], ["H", "2i", 0.356, 0.732, 0.117], ["H", "2i", 0.4, 0.857, 0.325], ["H", "2i", 0.426, 0.593, 0.838], ["O", "2i", 0.4616, 0.3229, 0.0908], ["N", "2i", 0.04, 0.474, 0.9212], ["N", "2i", 0.1563, 0.3523, 0.6012], ["N", "2i", 0.2253, 0.864, 0.555], ["N", "2i", 0.3159, 0.7655, 0.2217]]}}, "notes_on_the_results": {"notes": ["DFT reaches this structure both by itself and after a learned potential has taken the relaxation's first steps. No distortion of lower symmetry was looked for, except any that an order of spins or orbitals brings, so the crystal may be unstable against one.", "Its volume ends 8% smaller than in the measured structure from which it began. The calculation leaves out thermal and zero-point expansion.", "The strongest bonds, judged by their lengths, form separate C₁₀H₁₀N₈ and H₂O groups, and the shortest contact between those is H–O at 1.93 Å. Between atoms other than H it is O–N at 2.90 Å.", "No moments survive from a start with parallel spins.", "The band gap is indirect, from the zone-boundary point k = (0, 0.5, −0.5) to the zone-boundary point k = (0.5, −0.5, 0). The least direct gap lies at a point near k = (−0.53, 0.39, 0.21). Here k is in the reciprocal axes of the conventional cell.", "In our tests on crystals of molecules, so narrow a gap in r²SCAN+rVV10 was typically 25 to 40% narrower than HSE06's, which may itself be too narrow."]}, "run_times": {"relaxation_and_ground_state": ["The learned potential PET-MAD, first guess at the structure, which DFT may not use (34 atoms): 23 s on 4 vCPUs (AMD EPYC).", "r²SCAN+rVV10 single point, 2 runs (34 atoms, 36 k-points, spin-polarised): 8 s each on 16 vCPUs (AMD EPYC).", "r²SCAN+rVV10 relaxation, 4 runs (34 atoms): from 10 s (36 k-points, 7 steps) to 18 s (36 k-points, 16 steps) on 16 vCPUs (AMD EPYC), summing to 58 s.", "r²SCAN+rVV10 single point with band energies, 3 runs (34 atoms, 36 k-points): from 6 s (bands at 30 k-points) to 11 s (bands at 156 k-points) on 16 vCPUs (AMD EPYC), summing to 25 s.", "Together these used 28 vCPU-minutes."]}}